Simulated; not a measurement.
{"kind": "the pinning of a ferroelectric domain wall by a point defect", "material": "ZrO₂", "phase": "the polar orthorhombic phase (Pca2₁), with its long axis a, its polar and spacer layers of oxygen stacked along b, and its polar axis c. Its non-polar parent is taken as the cubic fluorite", "condition": "on its own relaxed lattice", "wall": "180° wall on (100), with the tetragonal pattern reversed and the polar layers in register", "domains": "B is A under the operation (a,b,−c) about a cation's site of the cubic fluorite. The tetragonal pattern is the oxygen columns' alternating shift along a.", "route": "As the wall moves, the threefold oxygens pass through the cations' plane, into the next tetrahedron along c.", "defect": "Y in place of Zr paired with a vacancy of O, with a charge of +1", "site": "at (0, 0, 0) and (0.25, −0.25, 0.25) of the non-polar parent's cell. The oxygen's site has 3 cation neighbours in A and 3 in B", "method": "Plane-wave PAW DFT at 0 K, with no applied field and no zero-point energy, in our DFT code, whose builds are named with the runs below. The main method is r²SCAN+rVV10, on whose forces the structures were relaxed. The periodic cell has 192 sites and two walls, and is 42 Å long. Its vectors are held at the clean cell's, midway through a step. The defect repeats every 7.2 Å along the wall, one to 51 Å², and every energy is for that area. A uniform background balances its charge, with no correction. Its images make a charged sheet, whose field can attract a wall that is more polarisable than a domain. One wall was put at 6 places, 2.6 Å apart. At each, the defect began on its own site, wherever the switching had carried that, and its diffusion wasn't searched. Deep in a domain the defect lies 12.5 Å or more from either wall. Each time DFT relaxed it, the learned potential PET-MAD then relaxed 11 shaken copies, and DFT tried the lowest other forms that it found, and those from the wall's other places, if any. PET-MAD also relaxed up to 28 starts each time with one nearby oxygen moved by about 1 Å. DFT tried up to three low forms from those, and any like forms from the other places, short of a hop, which lowered 2 of the 8 structures, by up to 0.03 eV. Switching carries one part of the defect along, and a wall that leaves it behind wasn't calculated. A wall's stated distance leaves out any slide or lean of under a fifth of a step. At its lowest place, the host's moves and any empty site count from a clean cell whose wall lies only about there, which can shift them by 0.1 Å or more. A climbing elastic band joins each place to the next. It began on the clean wall's path, and on another too where PET-MAD found a lower one from other orders of the moving rows. The values in r²SCAN, PBEsol, LDA and HSE06 are single points on the main method's structures, stretched to each one's own lattice, which tend to agree better than separate relaxations would. Our DFT code's energies are on a shifted 2×2×1 k-mesh, at a cutoff of 540 eV (510 in HSE06). Its search for lower electronic states was on for each of those points, which were closed shells, without spin.", "numerical_checks": "For 55 cases in AlN, GaN and ZnO, a cell of 1.5 or 2 times the area, with longer columns, changed 54 bindings by 0.012 eV on average (7% of their mean size, and 0.15 eV at most, though some under 0.04 eV rose by half or more), and one by 0.22 eV, or 46% (GaN's N vacancy with a charge of +3, which took another form in the wider cell). But the barrier through the defect, less the clean wall's, fell in 46 of the 47 that have one, on average by about 100% of its mean size, and in nine enough to change its sign. For three defects in PbTiO₃, at 2.25 times the area, those two changes were 27% and 87%. For six at HfO₂'s Pbca wall, at twice the area, they were 7% and 104%, and for a charged vacancy the second changed sign. At another of HfO₂'s (010) walls three bindings fell by 8 to 38%, most for a charged vacancy that had held the wall partway through a step. So barriers, and such bindings, hold only for the cell that is named. Other walls of fluorites, and the niobates, hadn't been compared so. In 16 cases VASP's bindings on the same structures differed by 4% on average. Three times as many shaken copies changed none of 15 defects in AlN, HfO₂ and PbTiO₃ by over 1 meV, but shakes can miss a lower form altogether. Only fluorites can have had such starts, and the method says if they did. ", "series": ["The 180° wall on (100), with the tetragonal pattern reversed and the polar layers in register, moving so that the threefold oxygens pass through the cations' plane, into the next tetrahedron along c, in ZrO₂, on its own relaxed lattice, with a defect at (0, 0, 0) and (0.25, −0.25, 0.25) of the non-polar parent's cell, in a supercell of 192 sites, changing the defect", "The 180° wall on (100), with the tetragonal pattern reversed and the polar layers in register, moving so that the threefold oxygens pass through the cations' plane, into the next tetrahedron along c, with Y in place of a cation paired with a vacancy of O, with a charge of +1, at (0, 0, 0) and (0.25, −0.25, 0.25) of the non-polar parent's cell, in a supercell of 192 sites, changing the crystal"], "lab_check": "No measured wall energy, barrier or binding energy was found for HfO₂ or ZrO₂, so these values are unchecked. Of the first twelve 180° walls calculated in Hf₀.₅Zr₀.₅O₂, the main method's lowest is the one that is locally Pbca, which is the one that has been imaged (PMC8814215). That is a weak test, since earlier calculations agree. A preprint's line scans find more La at two of HfO₂'s walls than in the domains (arXiv:2603.15041), and our mark, set beforehand, was that La paired with a vacancy binds by over 0.05 eV at more than half of the walls. It does so at four of the six that were calculated, one of them by only 0.07 eV, and the other two give no binding, since the vacancy hops. That too is weak, as it tests only a sign, and our rule for telling a hop was settled after those runs.", "doubts": ["Some of these results are doubtful; see the notes after them."], "frame": "The wall lies in the xy plane, with the domain A above it and B below, and a step moves it upwards, so that B grows. From the non-polar parent, A's cations are shifted against its anions towards +x, and B's towards −x, and at a 90° wall both towards +z as well. A row is a line of atoms along x.", "meanings": "The binding energy is how far the lowest of the wall's places lies below the defect deep in the domain that it prefers. It's about zero or negative for a defect that repels the wall. It's counted from the named site, and another may be far lower even in a domain.", "binding_energy_eV": {"r²SCAN+rVV10": 1.254, "r²SCAN": 1.306, "PBEsol": 1.181, "LDA": 1.16, "HSE06": 1.395}, "energy_deep_in_B_less_that_deep_in_A_eV": {"r²SCAN+rVV10": -0.005, "r²SCAN": -0.002, "PBEsol": -0.003, "LDA": -0.005, "HSE06": -0.001}, "clean_wall's_barrier_eV": {"r²SCAN+rVV10": 0.077, "r²SCAN": 0.071, "PBEsol": 0.086, "LDA": 0.103, "HSE06": 0.079}, "agreement": "The methods agree on the sign of the defect's binding energy to the wall, and span 17% of the largest value.", "as_the_wall_passes": {"states": ["defect deep in A", "wall 7.3 Å below the pair's middle", "top of band 1", "wall 4.6 Å below the pair's middle", "top of band 2", "wall 2.0 Å below the pair's middle", "top of band 3", "wall 1.5 Å above the pair's middle, in a changed form", "top of band 4", "wall 4.2 Å above the pair's middle, after a hop", "defect deep in B"], "energies_eV": {"r²SCAN+rVV10": [0.0, 0.006, 0.091, 0.0, 0.09, -0.048, -0.046, -1.258, -0.101, -0.975, -0.005], "r²SCAN": [0.0, 0.007, 0.083, 0.0, 0.084, -0.049, -0.05, -1.308, -0.149, -1.035, -0.002], "PBEsol": [0.0, 0.006, 0.096, 0.001, 0.103, -0.036, -0.03, -1.184, -0.114, -0.909, -0.003], "LDA": [0.0, 0.006, 0.115, 0.005, 0.127, -0.028, -0.014, -1.166, -0.066, -0.853, -0.005], "HSE06": [0.0, 0.009, 0.09, 0.004, 0.098, -0.046, -0.047, -1.396, -0.177, -1.104, -0.001]}}, "in_r²SCAN+rVV10": {"clean_wall_energy_mJ_per_m2": 232, "single_domain": {"lattice_Å": {"a": 5.271, "b": 5.06, "c": 5.083}, "change_of_polarisation_as_the_wall_passes_by_Berry_phases_µC_per_cm2": 132.8}, "deep_in_A": {"Y in place of Zr": {"distances_to_the_nearest_counter_ions_Å": [2.11, 2.12, 2.26, 2.27, 2.29, 2.33, 2.96, 3.41], "Bader_charge": 2.22}, "a vacancy of O": {"distances_of_the_nearest_counter_ions_from_the_empty_site_Å": [2.25, 2.3, 2.36, 3.27]}, "from_the_first_part_to_the_second_Å": [0.83, -1.0, 1.97], "furthest_move_of_a_host_atom": "O, by 0.32 Å"}, "deep_in_B": {"Y in place of Zr": {"distances_to_the_nearest_counter_ions_Å": [2.11, 2.12, 2.26, 2.26, 2.29, 2.33, 2.97, 3.41], "Bader_charge": 2.22}, "a vacancy of O": {"distances_of_the_nearest_counter_ions_from_the_empty_site_Å": [2.25, 2.3, 2.36, 3.28]}, "from_the_first_part_to_the_second_Å": [-0.83, -1.0, 1.98], "furthest_move_of_a_host_atom": "O, by 0.33 Å"}, "at_the_lowest_of_the_wall's_places": {"Y in place of Zr": {"distances_to_the_nearest_counter_ions_Å": [2.15, 2.17, 2.21, 2.25, 2.29, 2.44, 2.84, 2.97], "Bader_charge": 2.24}, "a vacancy of O": {"distances_of_the_nearest_counter_ions_from_the_empty_site_Å": [1.97, 2.14, 2.59, 2.95]}, "from_the_first_part_to_the_second_Å": [0.14, -0.81, 1.98], "furthest_move_of_a_host_atom": "O, by 1.65 Å"}}, "from_the_last_filled_level_to_the_first_empty_one_on_the_k-mesh_deep_in_A_deep_in_B_and_at_the_lowest_place_eV": {"about": "The charged sheet bends the bands across this cell, which can narrow these by 1 eV or more, and in a squat cell its images can widen them. So they're neither the crystal's gap nor a lone defect's level.", "r²SCAN+rVV10": [2.75, 2.82, 3.87], "HSE06": [3.79, 3.87, 4.91], "with_the_walls_and_no_defect": {"r²SCAN+rVV10": 4.28, "HSE06": 5.4}}, "structure_in_r²SCAN+rVV10": {"about": "The atoms within 3.9 Å of the first-named part of the defect at the lowest of the wall's places, in Å from it.", "atoms": ["Y 0.000 0.000 0.000", "O -0.566 -1.967 -0.654", "O 1.333 1.032 -1.373", "O 1.032 -1.067 1.638", "O -1.285 1.269 1.343", "O -1.292 1.104 -1.542", "O 1.343 1.589 1.270", "O -2.689 -0.790 0.436", "O 1.832 -1.586 -1.726", "Zr -2.490 2.229 -0.274", "O -0.716 3.327 -0.508", "Zr 0.068 2.365 -2.582", "O -0.652 -0.976 -3.316", "Zr 2.622 2.339 -0.250", "Zr 2.498 0.119 2.512", "Zr -2.659 0.016 2.398", "Zr -0.027 2.394 2.697", "Zr -2.460 -2.721 -0.250", "Zr 0.014 -2.728 -2.516", "Zr 0.063 -2.659 2.675", "Zr 2.553 0.021 -2.861", "Zr 2.592 -2.832 -0.274", "Zr -2.518 -0.003 -2.925", "O -1.767 -1.684 3.012"]}, "notes_on_the_results": {"doubts": ["In 1 of the 11 states, which are marked below, an atom has entered the vacancy's cage of counter-ions or gone over halfway to its site, or lies over 1.8 Å off the clean wall's path. Their energies include that hop, so no binding, barrier or difference between the domains is given that would rest on them.", "In 1 of the 7 relaxed structures, which are marked below, a host atom lies over 1 Å from its place in the clean cell, so the defect has changed its form there. Any value that rests on them includes that change, which in so narrow a cell can take in a whole layer of oxygen. Such a layer can be half reversed, so the wall's stated distances are then only nominal, a lower form at one place may have been refused as another's, and one step's barrier isn't like for like with other defects'.", "At 1 of its places the flat wall was no minimum, and all or part of it moved with no barrier.", "At its lowest place the wall is partway through a step. Holding it there costs more for a larger area, so the binding depends on the defects' spacing."]}, "run_times": ["r²SCAN+rVV10 relaxation of the unit cell in our DFT code, with starts or steps proposed by the learned potential PET-MAD, and its Berry phases (12 atoms): 42 s on 8 vCPUs (AMD EPYC).", "r²SCAN+rVV10 relaxations and elastic bands of a clean wall in our DFT code, with starts or steps proposed by the learned potential PET-MAD and a rough term for long-range fields (96 atoms): 1,912 s on 16 vCPUs (Intel Xeon).", "r²SCAN+rVV10 single points in our DFT code, with a search for lower electronic states, 3 runs (96 to 192 atoms): 589 to 2,749 s each on 16 vCPUs (Intel Xeon).", "r²SCAN+rVV10 relaxations and elastic bands of the clean wall in the defect's cell, in our DFT code, with starts or steps proposed by the learned potential PET-MAD (192 atoms): 2,374 s on 32 vCPUs (AMD EPYC).", "r²SCAN+rVV10 relaxations of the defect with the wall at one place, in our DFT code, with starts or steps proposed by the learned potential PET-MAD, 8 runs (191 atoms): 270 to 1,418 s each on 16 vCPUs (AMD EPYC, Intel Xeon).", "r²SCAN+rVV10 relaxations in our DFT code, where the defect's forms at the wall's places differed, from each other's, 2 runs (191 atoms): 1,220 to 2,619 s each on 16 vCPUs (Intel Xeon).", "a search by the learned potential PET-MAD for forms of the defect with one anion moved far, and r²SCAN+rVV10 relaxations in our DFT code of any low ones, 8 runs (191 atoms): 262 to 976 s each on 16 vCPUs (AMD EPYC, Intel Xeon).", "r²SCAN+rVV10 elastic bands of one step of the wall, in our DFT code, with starts or steps proposed by the learned potential PET-MAD, 4 runs (191 atoms): 854 to 2,089 s each on 16 vCPUs (AMD EPYC, Intel Xeon).", "r²SCAN relaxation of the unit cell in our DFT code, with starts or steps proposed by the learned potential PET-MAD, and its Berry phases (12 atoms): 49 s on 8 vCPUs (AMD EPYC).", "r²SCAN single points in our DFT code, with a search for lower electronic states, 2 runs (191 to 192 atoms): 1,275 to 1,923 s each on 16 vCPUs (Intel Xeon).", "PBEsol relaxation of the unit cell in our DFT code, with starts or steps proposed by the learned potential PET-MAD, and its Berry phases (12 atoms): 51 s on 8 vCPUs (AMD EPYC).", "PBEsol single points in our DFT code, with a search for lower electronic states, 2 runs (191 to 192 atoms): 203 to 505 s each on 16 vCPUs (AMD EPYC, Intel Xeon).", "LDA relaxation of the unit cell in our DFT code, with starts or steps proposed by the learned potential PET-MAD, and its Berry phases (12 atoms): 42 s on 8 vCPUs (AMD EPYC).", "LDA single points in our DFT code, with a search for lower electronic states, 2 runs (191 to 192 atoms): 201 to 577 s each on 16 vCPUs (AMD EPYC, Intel Xeon).", "HSE06 relaxation of the unit cell in our DFT code, with starts or steps proposed by the learned potential PET-MAD (12 atoms): 51 s on 8 vCPUs (AMD EPYC).", "HSE06 single points in our DFT code, with a search for lower electronic states, 2 runs (191 to 192 atoms): 3,836 to 14,420 s each on 32 vCPUs (Intel Xeon)."]}